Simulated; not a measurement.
{"formula": "BaVMo2O8", "space_group": "P-3m1", "property": "refractive index and optical absorption", "method": {"name": "r²SCAN+U by independent particles, moved to HSE06's gap, without excitons, local fields, phonons or spin–orbit coupling", "program": "dft", "known_error": "We have no test on magnets, and in our tests on 54 other crystals with direct gaps over 1.2 eV, it missed the refractive index measured below the gap by 3% on average."}, "notes": ["In a magnet one shift for all transitions is crude, and those within an ion's own shell, which colour many such crystals, are missing.", "The onsets share the error of HSE06's gap. In our tests on seven magnetic oxides of Ti or V, HSE06's gap was 0.9 to 2.2 eV wider than the measured one.", "The remaining notes are on the crystal's structure and ground state.", "In our tests on oxides, the gap in r²SCAN with a U missed measured ones by 0.5 eV on average, and was about as often too wide as too narrow.", "r²SCAN+U can choose the wrong magnetic order, or give one to a crystal that really has none."], "caution": "Some of these results are doubtful; see the notes after them.", "values": {"refractive_index_at_long_wavelengths": 2.23, "electronic_permittivity": 4.99, "refractive_index_at_589_nm": 3.57, "refractive_index_at_589_nm_by_polarisation": {"across c": 3.97, "along c": 2.67}, "birefringence_at_long_wavelengths": 0.154, "birefringence_at_589_nm": 1.304, "abbe_number": null, "onset_of_direct_absorption_at_1_per_μm_eV": 1.88, "onset_above_band_gap_eV": 0.14, "onset_of_direct_absorption_at_10_per_μm_eV": 2.06, "direct_absorption_at_589_nm_per_μm": 20, "efficiency_of_an_ideal_solar_cell_0.5_μm_thick_by_direct_absorption_percent": 21.8}, "structure": {"cell": {"a": 5.741, "c": 7.104}, "sites": [["Ba", "1a", 0, 0, 0], ["V", "1b", 0, 0, 0.5], ["Mo", "2d", "1/3", "2/3", 0.2471], ["O", "2d", "1/3", "2/3", 0], ["O", "6i", 0.1626, 0.8374, 0.3218]], "relaxed_in": "r²SCAN+U (U = 1 eV on V and 2.7 eV on Mo)", "starting_structure": "a calculated one from the Alexandria database"}, "ground_state": {"method": "r²SCAN+U", "program": "dft", "energy_above_hull_meV_per_atom": 93, "magnetic_order": "ferromagnetic", "kind_of_order_is_decided_in_this_method": false}, "notes_on_the_results": {"notes": ["Every transition is moved up by 0.67 eV, which makes the least direct gap 1.80 eV, as in HSE06. The band gap in HSE06 is 1.74 eV, and without a phonon or the flip of a spin nothing is absorbed between the two.", "The transition across r²SCAN+U's least direct gap, at L, is weak: its Kane energy 2|p|²/m is 0.07 eV, as a mean over polarisations (0.10 across c and 0.00 along c). No transition at that point up to 3.0 eV higher has a mean Kane energy of 1 eV.", "Some polarisation reaches 1 per μm at 1.84 eV, and at 2.15 eV all of them do, a spread of 0.31 eV. By axis, it is first reached at 1.84 eV across c and 2.15 eV along c.", "Up to 9 eV, the mean ε₂, smoothed by 0.1 eV, has peaks of 7.5 at 2.5 eV, 1.0 at 4.3 eV and 5.4 at 6.0 eV.", "Light of 589 nm lies above the direct gap, so the index there is the real part of a complex one, which we haven't tested and which can change fast with the wavelength. The mean index doesn't rise from 656 nm to 486, where it is 2.87 and 2.10, so it has no Abbe number.", "Sunlight (AM1.5G) offers 21.5 mA/cm² above the band gap of 1.74 eV, of which a film 500 nm thick on a mirror, with no reflection at its front, absorbs 16.6 by direct transitions. With only the radiative loss of a perfect absorber with that gap, a film's efficiency would be 21.8%.", "HSE06 can hold up moments and open a false gap in a compound of a 4d or 5d metal that is really a metal, as many ruthenates and molybdates are.", "The remaining notes are on the crystal's structure and ground state.", "The magnetic order is undecided, since the lowest states are too close to rank with confidence.", "The gap depends on the order: in r²SCAN+U and on the same k-points, another state, with opposed spins and no net moment, has a gap that is 0.12 eV wider."]}, "run_times": {"this_property": ["HSE06 single point with band energies (12 atoms, 36 k-points, bands at 3 k-points, spin-polarised): 28 s on 16 vCPUs (AMD EPYC).", "r²SCAN+U single point with independent-particle optics (12 atoms, 288 k-points, 113 bands, k·p interpolation between the k-points, spin-polarised): 35 s on 16 vCPUs (AMD EPYC).", "r²SCAN+U single point with independent-particle optics (12 atoms, 288 k-points, 1 k-point for the optics, 37 empty bands, spin-polarised): 20 s on 16 vCPUs (AMD EPYC).", "Together these used 22 vCPU-minutes."]}}